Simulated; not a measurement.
{"formula": "Mn2NiRhN", "space_group": "P4/mmm", "property": "Bader charges", "method": {"name": "r²SCAN, with Bader's analysis of the density", "program": "our DFT code", "known_error": "In our tests on over 100 crystals, our DFT code's and VASP's mean charges of an element differed by 0.01 e in the median, and by about 0.3 e at most, in perchlorates, where our DFT code's match a calculation with all the electrons."}, "notes": ["A Bader charge is not an oxidation state: in a salt it's usually smaller, and in an alloy it also counts how the atoms share the space.", "Our own script averages the atoms' charges, and gives any maximum of the density on a bond between two like atoms of a non-metal or metalloid to those atoms.", "Electrons between the atoms, as in an electride, count as an atom's unless the density has a maximum there.", "The remaining notes are on the crystal's structure and ground state.", "r²SCAN can give a metal moments that are too large, or that the real one lacks, and can choose the wrong order.", "r²SCAN's large moments on Mn made several metals' volumes over 5% too large in our tests."], "values": {"mean_charges_e": {"Mn": 1.01, "Ni": 0.32, "Rh": -0.86, "N": -1.48}, "mean_basin_volumes_Å3": {"Mn": 9.8, "Ni": 10.7, "Rh": 18.8, "N": 8.6}}, "structure": {"cell": {"a": 3.917, "c": 3.76}, "sites": [["Mn", "2e", 0, 0.5, 0.5], ["Ni", "1a", 0, 0, 0], ["Rh", "1c", 0.5, 0.5, 0], ["N", "1b", 0, 0, 0.5]], "relaxed_in": "r²SCAN", "starting_structure": "a calculated one from the Alexandria database"}, "ground_state": {"method": "r²SCAN", "program": "our DFT code", "energy_above_hull_meV_per_atom": 30, "magnetic_order": "antiferromagnetic"}, "run_times": {"this_property": ["Our DFT code, r²SCAN single point with Bader charges (10 atoms, 810 k-points, spin-polarised): 18 s on 16 vCPUs (Intel Xeon)."]}}